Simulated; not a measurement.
{"reaction": "HfCl3(NEtMe) → HfHCl3 + MeN=CHMe", "what": "β-Hydride elimination from NEtMe in trichloro(ethylmethylamido)hafnium, in the gas", "ligands": {"NEtMe": "ethylmethylamido"}, "about": "Each species is calculated as one uncharged molecule in vacuum, in its lowest form found, whatever its form in a real solid, liquid or vapour. Molecules are chosen to fill series, and some have never been made.", "series": ["β-Hydride elimination from NEtMe in MCl3(NEtMe), in the gas", "β-Hydride elimination from X in HfCl3X, in the gas", "β-Hydride elimination from NEtMe in Hf(NEtMe)Z3, in the gas"], "method": {"program": "The DFT code, in Gaussian basis sets, with all electrons and scalar relativity (X2C).", "structures": "Shapes, conformers and spins were searched with the learned potential OrbMol-v2. The lowest few of each spin were then relaxed in PBE0-D3(BJ), which also gave the harmonic vibrations. That used x2c-TZVPPall on C and H, and the energies' basis on other atoms.", "energies": "Single points on those structures, each with a search for lower electronic states, in x2c-TZVPPall (quadruple zeta from K on) with added diffuse functions, and with no counterpoise correction. Open shells are unrestricted, and so is a singlet where that lowers it. Each species has the spin that is lowest in ωB97M-V, which is the main method. ωB97M(2) is a double hybrid.", "CCSD(T)": "On restricted Hartree–Fock orbitals, in x2c-TZVPPall, plus MP2's change on going to x2c-QZVPPall with added diffuse functions. Hf to Hg instead have cc-pwCVTZ-PP and cc-pwCVQZ-PP, with core potentials. The valence is correlated, with any shells just under it, and the rest is frozen. It isn't extrapolated to a complete basis.", "thermal_terms": "An ideal gas at 1 bar, of rigid rotors with PBE0-D3(BJ)'s unscaled harmonic vibrations. The entropy of modes under about 100 cm⁻¹ is damped by Grimme's formula. Only one conformer counts, so entropies and free energies of floppy molecules are rough. All the methods share these terms, and the spin–orbit shift.", "charges_and_bond_orders": "Intrinsic charges and spin populations come from the DFT code's own form of intrinsic atomic orbitals, and bond orders are Wiberg–Mayer indices in similar orbitals.", "spin_orbit_coupling": "Its shift is that of self-consistent two-component PBE0, in a triple-zeta basis with spin–orbit core potentials on heavy atoms. A light degenerate radical has its first-order lowering instead, and a free F, Cl or Br atom has its hydride's shift plus that lowering (an atom's from the DFT code's built-in PBE atom)."}, "check_against_measurements": "This kind of step is unchecked, as the check had no such case. On 16 measured enthalpies of reductive elimination (of H2, CH4, SiH4 or a halogen, mostly from groups 13 and 14), ωB97M-V is off by a mean of 11 kJ/mol (3.7%), and passes the marks that were set beforehand.", "check_of_the_search": "Of 139 random reactions that were searched again, with 2.5 times the effort and other random starts, 0 of 263 species and 2 of 32 saddles came out over 4 kJ/mol lower. The largest fall in a barrier was 41 kJ/mol (13%). The reaction enthalpies moved by a mean of 0.1 kJ/mol (0.04%). That leaves out 1 whose repeat hadn't ended.", "products_less_reactants": {"enthalpy_at_298_K_kJ_per_mol": {"ωB97M-V": 207.7, "PBE0-D3(BJ)": 219.0, "r²SCAN-D4": 215.4, "ωB97M(2)": 218.1, "CCSD(T)": 217.1}, "agreement": "The 5 values agree on its sign. They span 11 kJ/mol, or 5% of ωB97M-V's.", "its_parts_kJ_per_mol": {"ωB97M-V electronic energy": 227.7, "spin–orbit shift": -0.2, "PBE0-D3(BJ) zero-point energy": -19.9, "heating to 298 K": 0.1}, "PBE0-D3(BJ)_entropy_at_298_K_J_per_mol_K": 165, "ωB97M-V_Gibbs_energy_at_1_bar_kJ_per_mol": {"298 K": 159, "500 K": 123, "700 K": 86}, "D3(BJ)_dispersion's_part_of_PBE0's_value_kJ_per_mol": 18.3}, "barrier": {"path": "One step, in the reactant's spin, in which a hydrogen moves from the ligand's β carbon to the centre, through a four-membered ring. No other mechanism was searched, and one may be faster.", "search": "It's the lowest found in 16 tries with the learned potential OrbMol-v2, refined in PBE0-D3(BJ). Only the potential's own saddle, which lies close by, was followed downhill to both sides.", "check_against_measurements": "This reaction counts as unchecked, as the check had too few cases like it. A check on 9 measured activation energies (of β-hydride elimination from alkyls of B, Al and Ga, and of the decay of SiH4, Si2H6 and GeH4) missed its marks, as only 5 gave a saddle in PBE0. With ωB97M-V added for such saddles, 9 of the same cases give one, and ωB97M-V is off by a mean of 10 kJ/mol (6.3%), and most on Si2H6, whose saddle lies under its products. Its changes between like molecules are 83% off, and too few are clear for a verdict.", "notes": ["In enthalpy the saddle lies below the separate products, so parting those takes more than this barrier."], "from_the_separate_reactants_to_the_saddle_without_tunnelling": {"enthalpy_at_298_K_kJ_per_mol": {"ωB97M-V": 170.9, "PBE0-D3(BJ)": 178.1, "r²SCAN-D4": 173.1, "ωB97M(2)": 176.0, "CCSD(T)": 178.6}, "agreement": "The 5 values agree on its sign. They span 8 kJ/mol, or 5% of ωB97M-V's.", "its_parts_kJ_per_mol": {"ωB97M-V electronic energy": 186.3, "spin–orbit shift": 0.1, "PBE0-D3(BJ) zero-point energy": -14.2, "heating to 298 K": -1.3}, "PBE0-D3(BJ)_entropy_at_298_K_J_per_mol_K": -10, "ωB97M-V_Gibbs_energy_at_1_bar_kJ_per_mol": {"298 K": 174, "500 K": 175, "700 K": 175}, "D3(BJ)_dispersion's_part_of_PBE0's_value_kJ_per_mol": -1.2}, "saddle_in_PBE0-D3(BJ)": {"imaginary_wavenumber_cm⁻¹": 235, "breaking": [{"bond": "C–H", "length_Å": 2.025, "order": 0.14}, {"bond": "Hf–N", "length_Å": 2.299, "order": 0.42}], "forming": [{"bond": "Hf–H", "length_Å": 1.872, "order": 0.65}], "moving_hydrogen's_intrinsic_charge_e": -0.27, "centre's_intrinsic_charge_e": 1.19, "atoms_Å": "Hf 0.000 0.000 0.000; Cl -2.200 0.430 0.639; Cl 0.765 -2.202 0.264; Cl 1.167 0.987 1.771; C 1.749 -0.342 -2.695; C 0.390 0.262 -2.675; N -0.647 -0.338 -2.180; C -1.945 0.196 -2.589; H 1.862 -0.823 -3.674; H 2.520 0.419 -2.599; H 1.880 -1.117 -1.941; H 0.250 1.133 -3.323; H 0.854 1.321 -1.013; H -2.049 0.106 -3.672; H -2.737 -0.375 -2.112; H -2.067 1.248 -2.310"}}, "rates": {"method": "Transition-state theory for this one path, with no tunnelling or recrossing. It's capped where the step or its reverse would outrun the collisions of hard spheres 5 Å across. It's the forward rate alone, in the high-pressure limit, so a small molecule at a reactor's pressure can be far slower, and a surface far faster. The rates aren't checked against measurements, and an error of 10 kJ/mol changes one 8-fold at 300 °C. The methods share their entropies, whose error can be tenfold too, and isn't in the spread.", "200 °C": {"log10_of_the_rate_per_s": {"ωB97M-V": -6.3, "PBE0-D3(BJ)": -7.1, "r²SCAN-D4": -6.5, "ωB97M(2)": -6.9, "CCSD(T)": -7.1}, "spread_across_methods_in_powers_of_ten": 0.9, "in_ωB97M-V": {"set_by": "the saddle", "ΔH_kJ_per_mol": 171, "log10_of_the_prefactor_of_exp(−ΔH/RT)_per_s": 12.5}}, "300 °C": {"log10_of_the_rate_per_s": {"ωB97M-V": -2.9, "PBE0-D3(BJ)": -3.5, "r²SCAN-D4": -3.1, "ωB97M(2)": -3.3, "CCSD(T)": -3.6}, "spread_across_methods_in_powers_of_ten": 0.7, "in_ωB97M-V": {"set_by": "the saddle", "ΔH_kJ_per_mol": 171, "log10_of_the_prefactor_of_exp(−ΔH/RT)_per_s": 12.7}}, "400 °C": {"log10_of_the_rate_per_s": {"ωB97M-V": -0.5, "PBE0-D3(BJ)": -1.0, "r²SCAN-D4": -0.6, "ωB97M(2)": -0.9, "CCSD(T)": -1.1}, "spread_across_methods_in_powers_of_ten": 0.6, "in_ωB97M-V": {"set_by": "the saddle", "ΔH_kJ_per_mol": 170, "log10_of_the_prefactor_of_exp(−ΔH/RT)_per_s": 12.8}}}, "species": [{"species": "HfCl3(NEtMe)", "name": "trichloro(ethylmethylamido)hafnium", "formula": "C3H8Cl3HfN", "spin": "singlet", "starts_relaxed": {"by the learned potential": 24, "by DFT, until clearly higher": 3}, "in_PBE0-D3(BJ)": {"bonds_to_the_centre": [{"ligand": "Cl", "count": 2, "distances_Å": {"Hf–Cl": 2.336}, "bond_order": 0.97, "relaxed_force_constant_N_per_m": 233, "ligand's_intrinsic_charge_e": -0.37}, {"ligand": "Cl", "count": 1, "distances_Å": {"Hf–Cl": 2.323}, "bond_order": 1.05, "relaxed_force_constant_N_per_m": 243, "ligand's_intrinsic_charge_e": -0.33}, {"ligand": "NEtMe", "count": 1, "distances_Å": {"Hf–N": 1.966}, "bond_order": 1.12, "relaxed_force_constant_N_per_m": 384, "ligand's_intrinsic_charge_e": -0.18}], "angles_degrees": {"Cl–Hf–Cl": [110, 112], "Cl–Hf–N": [107]}, "centre's_charge_e": {"intrinsic": 1.26, "Bader": 2.42}, "dipole_moment_D": 3.49, "highest_filled_level_eV": -7.28, "orbital_gap_eV": 5.9, "zero_point_energy_kJ_per_mol": 298.4, "entropy_at_298_K_J_per_mol_K": 480, "strongest_harmonic_infrared_bands_[cm⁻¹,km/mol]": [[374, 73], [383, 81], [1023, 62], [3010, 67], [3136, 44]], "atoms_Å": "Hf 0.000 0.000 0.000; Cl 2.124 -0.110 0.966; Cl -0.605 2.228 -0.361; Cl -0.152 -1.282 -1.931; C -2.574 0.763 2.809; C -1.269 0.041 2.530; N -1.272 -0.745 1.302; C -2.139 -1.898 1.306; H -2.829 1.427 1.981; H -2.486 1.363 3.716; H -3.395 0.061 2.955; H -0.462 0.789 2.468; H -0.993 -0.607 3.372; H -1.903 -2.558 2.149; H -3.194 -1.616 1.384; H -2.014 -2.466 0.385"}}, {"species": "HfHCl3", "name": "trichlorohydridohafnium", "formula": "HCl3Hf", "spin": "singlet", "starts_relaxed": {"by the learned potential": 16, "by DFT, until clearly higher": 3}, "in_PBE0-D3(BJ)": {"bonds_to_the_centre": [{"ligand": "H", "count": 1, "distances_Å": {"Hf–H": 1.811}, "bond_order": 0.86, "relaxed_force_constant_N_per_m": 187, "ligand's_intrinsic_charge_e": -0.29}, {"ligand": "Cl", "count": 3, "distances_Å": {"Hf–Cl": 2.302}, "bond_order": 1.09, "relaxed_force_constant_N_per_m": 259, "ligand's_intrinsic_charge_e": -0.31}], "angles_degrees": {"Cl–Hf–Cl": [113], "Cl–Hf–H": [105]}, "centre's_charge_e": {"intrinsic": 1.22, "Bader": 2.36}, "dipole_moment_D": 0.23, "highest_filled_level_eV": -9.23, "orbital_gap_eV": 7.09, "zero_point_energy_kJ_per_mol": 25.6, "entropy_at_298_K_J_per_mol_K": 350, "strongest_harmonic_infrared_bands_[cm⁻¹,km/mol]": [[384, 103], [529, 183], [1800, 208]], "atoms_Å": "Hf 0.000 0.000 0.000; H 1.319 -0.988 -0.750; Cl 0.841 2.140 0.123; Cl -0.373 -0.956 2.061; Cl -1.790 -0.197 -1.434"}}, {"species": "MeN=CHMe", "name": "N-methylethanimine", "formula": "C3H7N", "smiles": "CC=NC", "spin": "singlet"}], "run_times": ["search over shapes, conformers and spins, with the learned potential OrbMol-v2, 3 runs (5 to 16 atoms): 17 to 76 s each on 4 vCPUs (AMD EPYC).", "PBE0-D3(BJ) relaxations and vibrations, in the DFT code (16 atoms): 486 s on 8 vCPUs (AMD EPYC).", "single points in four functionals, with PBE0's charges and bond orders, in the DFT code, 2 runs (16 atoms): 148 to 191 s each on 8 vCPUs (AMD EPYC).", "PBE0-D3(BJ) relaxations and vibrations, in the DFT code, 2 runs (5 to 11 atoms): 15 to 387 s each on 4 vCPUs (AMD EPYC).", "single points in four functionals, with PBE0's charges and bond orders, in the DFT code, 2 runs (5 to 11 atoms): 34 to 98 s each on 4 vCPUs (AMD EPYC).", "PBE0 single points without and with spin–orbit coupling, in the DFT code, 2 runs (16 atoms): 17 to 25 s each on 8 vCPUs (AMD EPYC).", "CCSD(T) in a triple-zeta basis, and MP2 in a quadruple-zeta one, in the DFT code, 2 runs (16 atoms): 305 to 315 s each on 32 vCPUs (AMD EPYC).", "PBE0 single points without and with spin–orbit coupling, in the DFT code, 2 runs (5 to 11 atoms): 4 to 10 s each on 4 vCPUs (AMD EPYC).", "CCSD(T) in a triple-zeta basis, and MP2 in a quadruple-zeta one, in the DFT code (5 atoms): 28 s on 16 vCPUs (AMD EPYC).", "CCSD(T) in a triple-zeta basis, and MP2 in a quadruple-zeta one, in the DFT code (11 atoms): 12 s on 8 vCPUs (AMD EPYC).", "search for the saddle point, with the learned potential OrbMol-v2 (16 atoms): 260 s on 4 vCPUs (AMD EPYC).", "PBE0-D3(BJ) saddle search and vibrations, in the DFT code (16 atoms): 456 s on 8 vCPUs (AMD EPYC)."]}